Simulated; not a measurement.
{"formula": "ZnTiN2", "space_group": "I-42d", "property": "piezoelectric response", "method": {"name": "r²SCAN, from the Berry phases and stresses of strained cells, the Born charges and the vibrations at Γ, at 0 K", "program": "dft", "known_error": "In our tests of r²SCAN on three crystals like wurtzite, d₃₃ was 2 to 20% from the measured one, and a soft crystal's coefficients, or those whose electrons' and atoms' parts largely cancel, can be much further off."}, "notes": ["The coefficients are the independent ones of one domain, in Voigt's notation, with x along a and y in the plane of a and b. e is for a held strain, and d for a free crystal.", "The remaining notes are on the crystal's structure and ground state.", "The gap in r²SCAN is typically 20 to 30% too narrow, by our tests."], "caution": "Some of these results are doubtful; see the notes after them.", "structure": {"cell": {"a": 4.576, "c": 9.133}, "sites": [["Zn", "4a", 0, 0, 0], ["Ti", "4b", 0, 0, 0.5], ["N", "8d", 0.2726, 0.25, 0.125]], "relaxed_in": "r²SCAN", "starting_structure": "a calculated one from the Alexandria database"}, "values": {"largest_longitudinal_e_C_per_m2": 0.17, "largest_longitudinal_d_pC_per_N": 1.0, "largest_shear_d_pC_per_N": 4.0, "size_of_hydrostatic_d_pC_per_N": 0.0, "largest_longitudinal_g_mV_m_per_N": 8.1, "largest_thickness_coupling_k2_percent": 0.1, "largest_shear_thickness_coupling_k2_percent": 0.3, "largest_clamped_film_e31f_C_per_m2": 0.32, "largest_harvesting_figure_GPa": 0.7, "e_C_per_m2": {"e14": -0.06, "e36": -0.32}, "d_pC_per_N": {"d14": -0.7, "d36": -4.0}, "elastic_constants_GPa": {"C11": 223, "C12": 139, "C13": 149, "C33": 235, "C44": 87.7, "C66": 79.5}}, "ground_state": {"method": "r²SCAN", "program": "dft", "energy_above_hull_meV_per_atom": 11, "magnetic_order": "none"}, "notes_on_the_results": {"notes": ["The longitudinal e is largest in size along (x, y, z) = (0.58, 0.58, 0.58), at −0.17 C/m². Of that, −1.84 comes from the electrons with the atoms held, and +1.67 from the atoms' shifts, to which the vibration at 599 cm⁻¹ (72% N and 28% Ti, by kinetic energy) gives +0.85.", "A plate's most nearly longitudinal thickness vibration has a coupling k² of up to 0.1%, with the plate's normal along (x, y, z) = (0.58, 0.58, 0.57). Along it, the static permittivity with the cell held is 14.5, and the stiffness against stretching is 286 GPa. A shear thickness vibration's k² is up to 0.3%, with the normal along (x, y, z) = (0.73, 0.00, 0.69).", "In a film that its substrate holds in the plane, the transverse coefficient e₃₁,f, which is the charge on its faces for a stretch in the plane, is up to 0.32 C/m² in size, with the film's normal along c. The harvesting figure e₃₁,f²/ε is up to 0.7 GPa, with the normal along c, where the film's relative permittivity is 15.8.", "In size, the largest longitudinal d is 1.0 pC/N, along (x, y, z) = (0.58, 0.58, 0.58). The largest voltage coefficient g of a plate with electrodes on its faces, which is d over the free crystal's permittivity, both along its normal, is 8.1 mV m/N, along (x, y, z) = (0.59, 0.59, 0.56). The largest shear coefficient of any cut is 4.0 pC/N in size, with the field along c, and the shear in the plane normal to the field. The crystal isn't polar, so an equal pressure on all sides gives no polarisation.", "The electrons' and the atoms' parts largely cancel, so e and the figures that follow from it are rough.", "The remaining notes are on the crystal's structure and ground state.", "The crystal lies 11 meV per atom above another structure of this formula, one from the Materials Project in space group Pna2_1."]}, "run_times": {"this_property": ["r²SCAN DFPT Γ-point phonons, permittivity and Born charges with their ground state (8 atoms, 147 k-points, 320-point k-mesh for the field's response in a reduced basis): 1.8 min on 16 vCPUs (AMD EPYC).", "r²SCAN single point with Berry-phase polarisation, 5 runs (8 atoms, 6×6×6 k-mesh): 13 to 21 s each on 4 vCPUs (AMD EPYC), summing to 86 s.", "Together these used 35 vCPU-minutes."]}}